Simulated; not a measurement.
{"title": "BH₂* → BH* + H*, at the two atoms of one dimer (Ge–BH₂ and Ge–H) on Ge(001)-2×1, strained by −3.0% in its plane", "sort": "decomposition of an adsorbed fragment", "process": "epitaxy on Ge from the vapour, or its doping, pretreatment or contamination", "equation": "BH₂* → BH* + H*", "surface": "Ge(001)-2×1, strained by −3.0% in its plane: rows of dimers, eight to a cell. It is clean but for the reacting site. The site is the two atoms of one dimer (Ge and Ge), of which the first bears BH₂ and the second H. In the equation, * marks a group on the surface.", "series": [{"series": "decomposition of an adsorbed fragment, as the strain changes (reaction: BH₂* → BH* + H*; crystal: Ge; face: (001)-2×1; cover of the other sites: none; other atom's group: H; at the two atoms of one dimer (Ge–BH₂ and Ge–H))", "what_changes": "the strain", "here": "strained by −3.0% in its plane"}, {"series": "decomposition of an adsorbed fragment, as the crystal changes (reaction: BH₂* → BH* + H*; face: (001)-2×1; cover of the other sites: none; site: the two atoms of one dimer; other atom's group: H; strain: strained by −3.0% in its plane)", "what_changes": "the crystal", "here": "Ge, at the two atoms of one dimer (Ge–BH₂ and Ge–H)"}, {"series": "decomposition of an adsorbed fragment, as the reaction changes (crystal: Ge; face: (001)-2×1; cover of the other sites: none; site: the two atoms of one dimer; other atom's group: H; strain: strained by −3.0% in its plane)", "what_changes": "the reaction", "here": "BH₂* → BH* + H*, at the two atoms of one dimer (Ge–BH₂ and Ge–H)"}], "method": {"slab": "The slab has 7 atomic layers, and was built, before its strain, at the bulk's r²SCAN+rVV10 lattice constants. Its lowest two layers are held, as is the underside's ending of H. The top's reconstruction and cover were chosen, and weren't tested against others. For this record DFT relaxed all but the 64 held atoms of the slab's 148 (BGe₁₁₂H₃₅), in a periodic cell of 15.52 by 15.52 Å at 90° (2.41 nm²) that is 25 Å high.", "dft": "Plane-wave PAW DFT in our DFT code, with a cutoff of 510 eV (around which the plane waves fade out), the single k-point (0.25, 0.25), Gaussian smearing of 0.02 eV and a dipole correction. Structures were converged on r²SCAN+rVV10's own forces, to 0.03 eV/Å unless a doubt says otherwise, by our optimiser, in which a learned potential only chooses the next point. Each energy is then a single point with a search for lower electronic states, magnetic ones included. The values in HSE06-D3(BJ), rev-vdW-DF2 and RPBE are such single points on r²SCAN+rVV10's structures, and not those methods' own minima or saddles. RPBE has no dispersion term, so can put a state that dispersion binds, as it does a large adsorbed molecule, far too high.", "search": "Paths were searched with the potential PET-MAD (PET-MAD-S 1.6, learned from r²SCAN without spin), with D3(BJ) added. From 13 choices of reacting atoms it relaxed 98 poses with the bonds half made, tried to climb from 11 of them to saddles, and drove the bonds from 10 other starts, and found 10 paths, repeats included. The choices were of these sorts: the group's H moves to a surface Ge atom that is two bonds from its site, and its B atom bonds to a surface Ge atom that is bonded to its site; the group's H moves to a surface Ge atom that is two bonds from its site, and its B atom bonds to a surface Ge atom that is two bonds from its site; the group's H moves to a surface Ge atom that is two bonds from its site, and its B atom bonds to a surface Ge atom that is three or more bonds from its site; the group's H moves to a surface Ge atom that is three or more bonds from its site, and its B atom bonds to a surface Ge atom that is bonded to its site; the group's H moves to a surface Ge atom that is three or more bonds from its site, and its B atom bonds to a surface Ge atom that is two bonds from its site; the group's H moves to a surface Ge atom that is three or more bonds from its site, and its B atom bonds to a surface Ge atom that is three or more bonds from its site. 2 of the lowest paths were then tried in DFT. The record gives one that runs downhill from the gas if there is one, and otherwise the lowest, preferring those without side reactions. Each saddle has a negative curvature in DFT, and was followed down on both sides. A lower path, or another reaction altogether, may exist.", "zero_point_terms": "They are harmonic, from the vibrations of 13 atoms at and around the reacting bonds, with all the others held. Each is for r²SCAN+rVV10's own states, and needn't suit a method whose value is between others.", "warnings": "The optimiser's points go through the program's interface for dynamics, which can warn of a trajectory's energy whenever the search jumps to an unrelated structure. A real change of electronic state at a given structure shows against its single point, and is then listed as a doubt."}, "known_errors": ["This sort of step missed our check against measurements. Against a barrier that we estimated from the measured lifetime of SiH₃ on Si(001) and an assumed prefactor, with zero-point terms added and the lowest of our mechanisms, r²SCAN+rVV10 was 0.34 eV too low (36% of its size). On the same structures the error was 0.34 eV (37%) in HSE06-D3(BJ), 0.53 eV (56%) in rev-vdW-DF2, 0.40 eV (43%) in RPBE.", "In 94 random steps of this kind, a second search with two to four times the tries found a path more than 0.1 eV lower, or one with no barrier, in 6, where barriers averaged 1.0 eV. Six slower ones hadn't ended, and neither search can find a mechanism that wasn't among its routes.", "On our structures, mostly of non-metals, VASP's single points repeated 133 of r²SCAN+rVV10's barriers to 0.008 eV on average (1% of their mean size), and 159 reaction energies to 0.012 eV (1%). A finer k-mesh moved such values by under 0.01 eV on average (under 1%), and by 0.17 eV at most.", "Energies are electronic ones, extrapolated to no smearing, with no zero-point, thermal or entropy terms and no spin–orbit coupling. They hold for this slab and coverage, and the slab's size wasn't varied for this case."], "doubts": ["Some of these results are doubtful; see the notes after them."], "reacting_bonds": {"site_and_mechanism": "the group's H moves to a surface Ge atom that is two bonds from its site, and its B atom bonds to a surface Ge atom that is bonded to its site", "bonds_to_form": ["H148–Ge15", "B146–Ge12"], "bonds_to_break": ["B146–H148"], "bonds_free_to_break_or_stay": ["Ge11–Ge12"]}, "outcome": "One saddle was found on the path.", "values": [{"quantity": "barrier", "definition": "The energy of the saddle less that of the surface before the step.", "eV": {"r²SCAN+rVV10": 1.63, "HSE06-D3(BJ)": 1.76, "rev-vdW-DF2": 1.53, "RPBE": 1.6}, "agreement": "The slab's 3 methods with dispersion span 0.23 eV, or 14% of r²SCAN+rVV10's value.", "zero_point_term_to_add_eV": {"r²SCAN+rVV10": -0.11}}, {"quantity": "reverse barrier", "definition": "The energy of the saddle less that of the path's end.", "eV": {"r²SCAN+rVV10": 1.07, "HSE06-D3(BJ)": 1.11, "rev-vdW-DF2": 0.89, "RPBE": 0.9}, "agreement": "The slab's 3 methods with dispersion span 0.22 eV, or 21% of r²SCAN+rVV10's value.", "zero_point_term_to_add_eV": {"r²SCAN+rVV10": -0.06}}, {"quantity": "reaction energy", "definition": "The energy of the path's end less that of the surface before the step. It's negative where the step releases energy. The product is the minimum in which this path ends, and may not be the lowest.", "eV": {"r²SCAN+rVV10": 0.56, "HSE06-D3(BJ)": 0.65, "rev-vdW-DF2": 0.64, "RPBE": 0.7}, "agreement": "The slab's 3 methods with dispersion agree on the sign, and span 0.09 eV, or 16% of r²SCAN+rVV10's value. RPBE, without dispersion, has the same sign as r²SCAN+rVV10.", "zero_point_term_to_add_eV": {"r²SCAN+rVV10": -0.05}}, {"quantity": "reaction energy to the lowest product found", "definition": "The same equation's energy, to the lowest product of a separate search over sites and conformers, which was built by rule and relaxed by DFT. No path to that product was calculated. This case's series take this value. Its route or site, before it relaxed: the group's B atom bridges to a Ge atom of the next dimer along the row, and what it loses takes that dimer's other atom. In it Ge15 is bonded to B146, Ge16, Ge31 and Ge27; Ge16 is bonded to H147, Ge28, Ge32 and Ge15; B146 is bonded to H148, Ge11, Ge15 and Ge27; H147 is bonded to Ge16.", "eV": {"r²SCAN+rVV10": -0.3, "HSE06-D3(BJ)": -0.18, "rev-vdW-DF2": -0.04, "RPBE": -0.03}, "agreement": "The slab's 3 methods with dispersion agree on the sign, and span 0.26 eV, or 87% of r²SCAN+rVV10's value."}], "rate_constants": {"about": "log₁₀ of rates in s⁻¹ over one saddle at one site, by harmonic transition-state theory. Each takes its method's energies, and r²SCAN+rVV10's quantum vibrations of the atoms that the zero-point terms cover, with those under 50 cm⁻¹ raised to that. The spread is that of the methods with dispersion. It isn't the whole error, since tunnelling, other paths, anharmonic motion and the other atoms' entropy are left out. None is given where a barrier is too low for the theory, or from a molecule that the method binds by under 3kT. They haven't been checked against measurements, and aren't rates of growth or etching.", "tables": [{"of": "From the surface before the step over the saddle.", "rates": [{"celsius": 300, "log10_per_second": {"r²SCAN+rVV10": -0.5, "HSE06-D3(BJ)": -1.7, "rev-vdW-DF2": 0.4, "RPBE": -0.3}, "spread_in_decades": 2.1}, {"celsius": 400, "log10_per_second": {"r²SCAN+rVV10": 1.5, "HSE06-D3(BJ)": 0.5, "rev-vdW-DF2": 2.3, "RPBE": 1.7}, "spread_in_decades": 1.8}, {"celsius": 500, "log10_per_second": {"r²SCAN+rVV10": 3.0, "HSE06-D3(BJ)": 2.2, "rev-vdW-DF2": 3.7, "RPBE": 3.2}, "spread_in_decades": 1.5}]}, {"of": "Backwards from the path's end over the saddle.", "rates": [{"celsius": 300, "log10_per_second": {"r²SCAN+rVV10": 4.0, "HSE06-D3(BJ)": 3.6, "rev-vdW-DF2": 5.5, "RPBE": 5.4}, "spread_in_decades": 1.9}, {"celsius": 400, "log10_per_second": {"r²SCAN+rVV10": 5.3, "HSE06-D3(BJ)": 5.0, "rev-vdW-DF2": 6.6, "RPBE": 6.6}, "spread_in_decades": 1.6}, {"celsius": 500, "log10_per_second": {"r²SCAN+rVV10": 6.3, "HSE06-D3(BJ)": 6.0, "rev-vdW-DF2": 7.5, "RPBE": 7.4}, "spread_in_decades": 1.5}]}]}, "states": {"about": "All of these are r²SCAN+rVV10's, unless a key names another method. An atom's number is its place in the cell, and a bonded neighbour is any atom within about 1.3 times the sum of the covalent radii, which at a saddle can be a mere contact. Energies count from the surface before the step, with any arriving gas far away. An imaginary wavenumber is from DFT's curvature along a direction that the optimiser's model gave, so its size is a lower limit. Stiff vibrations are the harmonic ones above 1300 cm⁻¹, of the atoms around the reacting bonds alone. Bader's charges are left out where their basins were doubtful, and on a slab with covalent bonds between like atoms, where their signs can mislead. Löwdin's are on another scale, and are too positive by the electrons that their orbitals miss, as their mean shows. A slab's gap and edges are those of the whole thin slab at its k-points, surface states and underside included, so they aren't the material's own. Those points omit Γ, so they can overstate even the slab's gap, and serve only to compare states. The dipole is the whole cell's, and is positive where its positive end is on top.", "in_order": [{"state": "the surface before the step", "is": "a minimum", "energy_eV": 0.0, "lengths_Å": {"H148–Ge15": 3.91, "B146–Ge12": 2.18, "B146–H148": 1.2, "Ge11–Ge12": 3.06}, "stiff_vibrations_per_cm": [1992, 2512, 2602], "bonded_neighbours_Å": {"Ge11": "B146 1.98, Ge23 2.41, Ge27 2.41", "Ge12": "H145 1.55, B146 2.18, Ge28 2.42, Ge24 2.42", "Ge15": "Ge31 2.41, Ge27 2.42, Ge16 2.50", "B146": "H147 1.20, H148 1.20, Ge11 1.98, Ge12 2.18", "H148": "B146 1.20"}, "loewdin_charges_e": {"Ge11": 0.4, "Ge12": 0.23, "Ge15": 0.22, "B146": -0.57, "H148": 0.08, "mean of all atoms": 0.03}, "gap_eV": {"r²SCAN+rVV10": 0.78, "HSE06-D3(BJ)": 1.15}, "band_edges_from_the_vacuum_eV": {"r²SCAN+rVV10": {"highest_filled": -5.13, "lowest_empty": -4.34}, "HSE06-D3(BJ)": {"highest_filled": -5.24, "lowest_empty": -4.09}}, "dipole_e_Å": -0.24}, {"state": "the path's start", "is": "a minimum", "energy_eV": 0.0, "lengths_Å": {"H148–Ge15": 3.91, "B146–Ge12": 2.18, "B146–H148": 1.2, "Ge11–Ge12": 3.07}}, {"state": "the saddle", "is": "a saddle", "energy_eV": 1.63, "lengths_Å": {"H148–Ge15": 1.68, "B146–Ge12": 2.14, "B146–H148": 1.97, "Ge11–Ge12": 3.25}, "angles_deg": {"B146–H148–Ge15": 129, "H148–B146–Ge12": 119, "Ge11–Ge12–B146": 36}, "imaginary_wavenumber_per_cm": 837, "stiff_vibrations_per_cm": [1388, 2013, 2663], "bonded_neighbours_Å": {"Ge11": "B146 1.99, Ge27 2.37, Ge23 2.40", "Ge12": "H145 1.55, B146 2.14, Ge28 2.43, Ge24 2.47", "Ge15": "H148 1.68, Ge27 2.45, Ge16 2.52, Ge31 2.55", "B146": "H147 1.19, Ge11 1.99, Ge12 2.14", "H148": "Ge15 1.68"}, "loewdin_charges_e": {"Ge11": 0.33, "Ge12": 0.19, "Ge15": 0.13, "B146": -0.3, "H148": -0.03, "mean of all atoms": 0.03}, "gap_eV": {"r²SCAN+rVV10": 0.71, "HSE06-D3(BJ)": 1.04}, "dipole_e_Å": -0.12}, {"state": "the path's end", "is": "a minimum", "energy_eV": 0.56, "lengths_Å": {"H148–Ge15": 1.54, "B146–Ge12": 2.04, "B146–H148": 4.41, "Ge11–Ge12": 3.36}, "stiff_vibrations_per_cm": [2019, 2027, 2635], "bonded_neighbours_Å": {"Ge11": "B146 1.99, Ge23 2.38, Ge27 2.39", "Ge12": "H145 1.54, B146 2.04, Ge24 2.44, Ge28 2.44", "Ge15": "H148 1.54, Ge27 2.43, Ge31 2.44, Ge16 2.57", "B146": "H147 1.19, Ge11 1.99, Ge12 2.04", "H148": "Ge15 1.54"}, "loewdin_charges_e": {"Ge11": 0.34, "Ge12": 0.19, "Ge15": 0.08, "B146": -0.27, "H148": -0.03, "mean of all atoms": 0.03}, "gap_eV": {"r²SCAN+rVV10": 0.73, "HSE06-D3(BJ)": 1.06}, "dipole_e_Å": -0.13}]}, "structures": {"about": "Positions in Å of the reacting groups and the atoms that hold them, with the vacuum along +z. The slab is periodic in its plane, so two bonded atoms may be printed a cell apart. The minima and saddles are r²SCAN+rVV10's.", "the path's start": "Ge11 8.33 7.76 15.59; Ge12 11.40 7.76 15.64; Ge15 8.81 11.69 15.15; Ge16 11.18 11.61 15.96; Ge23 7.81 5.83 14.24; Ge24 11.58 5.75 14.31; Ge27 7.81 9.68 14.24; Ge28 11.58 9.77 14.31; Ge31 7.83 13.72 14.32; H145 12.57 7.76 16.66; B146 9.71 7.76 17.02; H147 9.80 6.72 17.61; H148 9.80 8.80 17.60", "the saddle": "Ge11 8.07 7.84 15.36; Ge12 11.31 7.96 15.68; Ge15 8.88 11.38 15.49; Ge16 11.34 11.69 15.90; Ge23 7.77 5.74 14.23; Ge24 11.49 5.87 14.38; Ge27 7.84 9.75 13.99; Ge28 11.64 9.89 14.24; Ge31 7.87 13.53 14.55; H145 12.38 7.87 16.79; B146 9.46 8.37 16.69; H147 9.52 8.43 17.87; H148 8.76 10.21 16.69", "the path's end": "Ge11 8.27 7.76 15.32; Ge12 11.62 7.77 15.61; Ge15 8.59 11.66 15.61; Ge16 11.13 11.61 16.01; Ge23 7.78 5.73 14.17; Ge24 11.61 5.73 14.28; Ge27 7.80 9.83 14.22; Ge28 11.60 9.84 14.31; Ge31 7.87 13.62 14.34; H145 12.81 7.73 16.60; B146 9.82 7.70 16.56; H147 9.72 7.63 17.75; H148 7.80 11.60 16.93"}, "notes_on_the_results": {"doubts": ["As relaxed, the surface differs from the surface as it was built and described: it has gained 1 Ge–B bond."]}, "run_times": ["relaxations with the learned potential PET-MAD and D3(BJ) (148 atoms): 53 s on 8 vCPUs (AMD EPYC).", "r²SCAN+rVV10 relaxation in our DFT code, with the learned potential PET-MAD choosing the steps, 8 runs (148 to 150 atoms): 143 to 1,185 s each on 16 vCPUs (AMD EPYC, AMD EPYC 9755, Intel Xeon).", "r²SCAN+rVV10 single point in our DFT code, with a search for lower electronic states, 10 runs (148 atoms): 247 to 1,604 s each on 16 vCPUs (AMD EPYC, Intel Xeon).", "search for the step's paths with the learned potential PET-MAD and D3(BJ) (148 atoms): 3,279 s on 16 vCPUs (AMD EPYC).", "r²SCAN+rVV10 search for saddles and their ends in our DFT code, with the learned potential PET-MAD choosing the steps (148 atoms): 4,093 s on 16 vCPUs (Intel Xeon).", "rev-vdW-DF2 single point in our DFT code, with a search for lower electronic states, 2 runs (148 atoms): 204 to 223 s each on 16 vCPUs (AMD EPYC).", "RPBE single point in our DFT code, with a search for lower electronic states, 2 runs (148 atoms): 172 to 227 s each on 16 vCPUs (AMD EPYC, Intel Xeon).", "a run of our DFT code that needed more memory, 2 runs (148 atoms): 1,173 to 1,773 s each on 16 vCPUs (Intel Xeon).", "HSE06-D3(BJ) single point in our DFT code, with a search for lower electronic states, 2 runs (148 atoms): 40 to 42 s each on one H100.", "rev-vdW-DF2 single points on 2 structures in our DFT code, with a search for lower electronic states (148 atoms): 487 s on 16 vCPUs (AMD EPYC).", "RPBE single points on 2 structures in our DFT code, with a search for lower electronic states (148 atoms): 326 s on 16 vCPUs (Intel Xeon).", "HSE06-D3(BJ) single points on 2 structures in our DFT code, with a search for lower electronic states (148 atoms): 79 s on one H100.", "r²SCAN+rVV10 force constants by finite differences in our DFT code, 3 runs (148 atoms): 1,948 to 2,257 s each on 16 vCPUs (AMD EPYC).", "search for the lowest product with the learned potential PET-MAD and D3(BJ) (148 atoms): 333 s on 16 vCPUs (AMD EPYC)."]}